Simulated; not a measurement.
{"formula": "SiCCl3F3", "space_group": "C2/m", "property": "spin–orbit splittings at the band edges", "method": {"name": "r²SCAN with spin–orbit coupling", "program": "dft", "known_error": "In our tests on 11 semiconductors with no atom heavier than tellurium, r²SCAN's split-off energies were typically 5% under the measured ones (in Carrier and Wei, arXiv:cond-mat/0403409), while its gaps are usually too narrow, and its spin splittings have had only one test against measurement (Sakano et al., arXiv:1205.3005)."}, "notes": ["The bands, and so the gap, were made self-consistent with spin–orbit coupling, with no atom moved.", "The crystal has an inversion, which with time reversal keeps every level twofold, so no band's spins are split.", "Coordinates of k are in the reciprocal axes of the conventional cell.", "The remaining notes are on the crystal's structure and ground state.", "In a crystal of molecules, the gap in r²SCAN+rVV10 was typically 35 to 45% narrower than by G₀W₀ in our tests."], "structure": {"cell": {"a": 11.59, "b": 9.191, "c": 6.051, "beta": 94}, "sites": [["Si", "4i", 0.1907, 0, 0.1776], ["C", "4i", 0.3541, 0, 0.2601], ["Cl", "4i", 0.1702, 0, 0.8441], ["Cl", "8j", 0.1242, 0.1816, 0.3049], ["F", "4i", 0.3744, 0, 0.483], ["F", "8j", 0.093, 0.3819, 0.8173]], "relaxed_in": "r²SCAN+rVV10", "starting_structure": "a measured one from the Crystallography Open Database"}, "values": {"r²SCAN_gap_without_the_coupling_eV": 6.8, "r²SCAN_gap_with_the_coupling_eV": 6.8, "valence_top_at": "zone-boundary point k = (1, 0, −0.5)", "conduction_bottom_at": "zone-boundary point k = (1, 0, −0.5)", "valence_spin_splitting_meV": 0, "valence_spin_splitting_coefficient_α_eV_Å": 0, "conduction_spin_splitting_meV": 0, "conduction_spin_splitting_coefficient_α_eV_Å": 0}, "ground_state": {"method": "r²SCAN+rVV10", "program": "dft", "energy_above_hull_meV_per_atom": 336, "magnetic_order": "none"}, "notes_on_the_results": {"notes": ["Without the coupling, neither edge is a threefold level that lies clear of the other bands, so no split-off energy is given.", "The remaining notes are on the crystal's structure and ground state.", "Its volume ends 5% smaller than in the measured structure from which it began. The calculation leaves out thermal and zero-point expansion."]}, "run_times": {"this_property": ["r²SCAN single point (16 atoms, 30 k-points): 9 s on 4 vCPUs (Intel Xeon).", "r²SCAN single point (16 atoms, 120 k-points): 16 s on 16 vCPUs (Intel Xeon).", "r²SCAN single point with band energies, 2 runs (16 atoms, 30 k-points): 7 s (bands at 40 k-points) and 9 s (bands at 76 k-points) on 16 vCPUs (Intel Xeon).", "r²SCAN single point with band energies (16 atoms, 30 k-points, bands at 30 k-points): 20 s on 4 vCPUs (Intel Xeon).", "r²SCAN+SOC single point with band energies (16 atoms, 30 k-points, with a search for the band edges over many further k-points): 8 s on 16 vCPUs (AMD EPYC).", "Together these used 13 vCPU-minutes."]}}